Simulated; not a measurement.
{"formula": "TaIrZn", "space_group": "P-62m", "property": "optical response and colour of a metal", "method": {"name": "r²SCAN", "program": "dft", "known_error": "In our tests on 21 metals, its reflectance near 633 nm missed the measured one by 4 percentage points in the median, but by 19 to 28 in copper, TiN and AuAl₂, and in an earlier test by 38 in VN."}, "notes": ["The spectrum is that of independent particles, without local fields or spin–orbit coupling. The free electrons' damping isn't calculated, but taken as 0.1 eV. The transitions between bands are smeared by 0.1 eV, and their lifetimes, which would smooth peaks and dips, are left out.", "A reflectance is a flat surface's at normal incidence, and the colour is that of its mirror reflection in daylight. They and ε are means over polarisations. The film is free-standing and has that mean ε, and the sunlight is AM1.5G. The sphere is far smaller than the wavelength, and a value for a range is a mean over photon energy.", "The lowest plasmon is taken as the first energy at which ε₁ rises through zero with an ε₂ under 2, or under 5 if that zero is sharp. The strongest peak of energy loss can lie far higher. Over 8 eV ε₁ often grazes zero, so the plasmon can be many eV wide, and another zero could have counted. Its energy hasn't been tested against measurement."], "caution": "The crystal's structure or ground state is in some doubt; see the notes after the results.", "structure": {"cell": {"a": 7.37, "c": 2.908}, "sites": [["Ta", "3f", 0.3678, 0, 0], ["Ir", "1a", 0, 0, 0], ["Ir", "2d", "1/3", "2/3", 0.5], ["Zn", "3g", 0.7067, 0, 0.5]], "relaxed_in": "r²SCAN", "starting_structure": "a calculated one from the Alexandria database"}, "values": {"unscreened_plasma_energy_of_free_electrons_eV": 3.55, "least_unscreened_plasma_energy_over_polarisations_eV": 3.01, "polarisation_of_plasmon_and_onset": "along c", "lowest_plasmon_eV": 15.12, "interband_onset_eV": null, "reflectance_percent": {"450 nm": 57, "550 nm": 51, "633 nm": 53, "650 nm": 53}, "permittivity_at_633_nm": {"ε1": 11, "ε2": 25}, "interband_ε2": {"0.5 eV": 55, "0.75 eV": 24, "1 eV": 16, "1.25 eV": 15, "1.5 eV": 19, "2 eV": 24, "3 eV": 17, "5 eV": 14}, "colour_CIELAB": {"L*": 77, "a*": 1, "b*": -5, "C*": 5}, "sunlight_absorbed_by_an_opaque_piece_percent": 47, "daylight_through_a_10_nm_film_percent": 18, "width_of_hyperbolic_range_eV": 0.0, "absorption_of_a_small_sphere_in_water_um2_per_um3": {"400 to 700 nm": 9.5, "700 to 1350 nm": 4.3}, "mean_interband_ε2_from_800_to_2500_nm": 23}, "ground_state": {"method": "r²SCAN", "program": "dft", "energy_above_hull_meV_per_atom": 35, "magnetic_order": "none"}, "notes_on_the_results": {"notes": ["The free electrons' plasma energy is 3.55 eV (3.0 across c and 4.4 along c). The plasmon is given for light polarised along c, where the crystal conducts best. That polarisation's ε₁ first rises through zero at 1.14 eV, but with an ε₂ of 18 that is too damped to count as a plasmon. The lowest zero that is sharp, or has little loss, is the plasmon at 15.12 eV.", "Up to 8 eV, the mean ε₂ of the transitions between bands has a local peak of 30 at 2.6 eV. For light polarised along c, the ε₂ of the transitions between bands is already over 1 at 0.3 eV, the lowest energy that is looked at, so no onset is given. A clear window, in which it stays under 1 just above the plasmon, is looked for only where the plasmon lies under 5 eV.", "Between 0.5 and 5 eV, a small sphere of it in water absorbs with its most prominent peak at 1.04 eV, where its cross-section for each volume is 4.8 μm² per μm³ and ε is −6.5 + 20i for the polarisation that absorbs most. By 5 eV that cross-section has risen further, to 36. The sphere's plasmon needs ε₁ near −3.5 and a small ε₂.", "From 2.69 eV to 3.21 eV, ε₁ is negative for one polarisation and positive for another, and that is the widest of several such stretches. But to count as hyperbolic it has to be larger in size than ε₂ in both, and no such range is 0.05 eV wide. Within that stretch it comes nearest at 2.96 eV, where ε is −4.2 + 21i across c and 3.1 + 14i along c.", "The remaining notes are on the crystal's structure and ground state.", "The crystal lies 35 meV per atom above another structure of this formula, one from Alexandria in space group Cmcm."]}, "run_times": {"this_property": ["r²SCAN single point with independent-particle optics (9 atoms, 540 k-points, 138 bands, k·p interpolation between the k-points): 2.1 min on 4 vCPUs (Intel Xeon)."]}}